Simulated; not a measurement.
{"formula": "La3Pt4", "space_group": "R-3", "property": "orbital make-up of the electronic states", "method": {"name": "r²SCAN, with Löwdin's projections of the states", "program": "our DFT code", "known_error": "In our tests on 61 crystals, our DFT code and VASP agreed within 0.05 eV on a centre and 1 point on a share nine times in ten, but another choice of orbitals often changes a share by 10 to 60% of itself, and typically moves a centre by 0.1 eV, or by 0.3 for an early metal's d and 0.7 for a metal's p."}, "notes": ["Our DFT code projects the states on free atoms' orbitals, made orthogonal by Löwdin's method, and our own script averages over energy, so counts and shares are approximate.", "A shell's centre is the mean energy of the middle 80% of its filled states, over all its element's atoms, and its marks are the means around their 10% and 90% points. Its count includes its share of the bonds, so a formally empty shell has one too.", "Energies are from the Fermi level, and states are counted down to −12 eV, or −17 for La 5d. A shell may have gaps between its marks, so its centre is a mean and needn't be a level. Weight in a distant band can pull a mark far out, and the centre too.", "Densities of states are of both spins, and are converged to about 5%, except beside narrow peaks and in dips. Those at the Fermi level are averaged over about 0.1 eV, so beside a steep edge they take in its tail.", "The rest of the states lies in shells that aren't named, such as most elements' outer s, or in no orbital, as between the atoms. Most metals' empty p shells aren't projected on, so their neighbours' counts and shares take in part of that weight.", "The d shell of La is wide enough to take in part of the neighbours' states, so its weight in the filled states and at the Fermi level can be too high.", "The f shell of La is empty in the free atom, so its count is mixed in from other states, and its weight in the filled states and at the Fermi level depends much on the projection.", "These states are calculated without spin–orbit coupling, which would split Pt 5d."], "structure": {"cell": {"a": 13.935, "c": 5.828}, "sites": [["La", "18f", 0.0419, 0.2085, 0.2413], ["Pt", "3a", 0, 0, 0], ["Pt", "3b", 0, 0, 0.5], ["Pt", "18f", 0.0545, 0.4452, 0.3876]], "relaxed_in": "r²SCAN", "starting_structure": "a calculated one from the Materials Project"}, "values": {"filled_shells": {"La 5d": {"electrons_per_atom": 2.0, "centre_eV": -3.15, "lower_mark_eV": -4.9, "upper_mark_eV": -0.7}, "La 4f": {"electrons_per_atom": 0.2, "centre_eV": -2.62, "lower_mark_eV": -4.1, "upper_mark_eV": -0.7}, "Pt 5d": {"electrons_per_atom": 9.0, "centre_eV": -3.18, "lower_mark_eV": -4.4, "upper_mark_eV": -1.9}}, "states_at_the_fermi_level_per_eV_per_atom": 0.46, "mean_states_per_eV_per_atom_in_ranges_from_the_fermi_level": {"−1.5 to 0 eV": 0.34, "−0.3 to 0 eV": 0.34, "0 to 0.3 eV": 0.63, "0 to 1.5 eV": 0.71}, "shares_at_the_fermi_level_percent": {"La 5d": 57, "Pt 5d": 12, "La 4f": 6, "the rest": 24}, "states_at_the_fermi_level_per_eV_per_atom_of_its_element": {"La 5d": 0.62, "La 4f": 0.063, "Pt 5d": 0.099}}, "ground_state": {"method": "r²SCAN", "program": "our DFT code", "energy_above_hull_meV_per_atom": 0, "magnetic_order": "none"}, "notes_on_the_results": {"notes": ["Within 1.5 eV of the Fermi level the density of states, per eV and atom and averaged over about 0.1 eV, is highest (0.98) at the upper end of that range. Within 1.5 eV of the Fermi level it is lowest (0.18) at −0.75 eV."]}, "run_times": {"this_property": ["Our DFT code, r²SCAN single point with density of states (14 atoms, 7×7×7 k-mesh, 13×13×13 k-mesh for the density of states): 83 s on 16 vCPUs (AMD EPYC)."]}}